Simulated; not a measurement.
{"formula": "CaMg3O4", "space_group": "Cmmm", "property": "refractive index and optical absorption", "method": {"name": "r²SCAN by independent particles, moved to HSE06's gap, without excitons, local fields, phonons or spin–orbit coupling", "program": "dft", "known_error": "In our tests on 54 crystals with direct gaps over 1.2 eV, it missed the refractive index measured below the gap by 3% on average, while Abbe numbers were about a quarter too high, and absorption near the edge was often only half the measured."}, "notes": ["The onsets rest on HSE06's gap, which is too narrow in such oxides, and leave out excitons, which lower a real edge and so take back some of that error: little of it in MgO, and more than all of it in cubic Li₂O.", "The remaining notes are on the crystal's structure and ground state.", "The gap in r²SCAN is typically 20 to 30% too narrow, by our tests."], "structure": {"cell": {"a": 6.194, "b": 8.747, "c": 3.089}, "sites": [["Ca", "2a", 0, 0, 0], ["Mg", "2b", 0.5, 0, 0], ["Mg", "4f", 0.25, 0.25, 0.5], ["O", "4h", 0.268, 0, 0.5], ["O", "4i", 0, 0.2588, 0]], "relaxed_in": "r²SCAN", "starting_structure": "a calculated one from the Alexandria database"}, "values": {"refractive_index_at_long_wavelengths": 1.76, "electronic_permittivity": 3.08, "refractive_index_at_589_nm": 1.78, "refractive_index_at_589_nm_by_polarisation": {"along a": 1.78, "along b": 1.77, "along c": 1.77}, "birefringence_at_long_wavelengths": 0.004, "birefringence_at_589_nm": 0.004, "abbe_number": 54, "onset_of_direct_absorption_at_1_per_μm_eV": 5.87, "onset_above_band_gap_eV": 0.06, "onset_of_direct_absorption_at_10_per_μm_eV": 6.7, "direct_absorption_at_589_nm_per_μm": 0, "efficiency_of_an_ideal_solar_cell_0.5_μm_thick_by_direct_absorption_percent": 0.0}, "ground_state": {"method": "r²SCAN", "program": "dft", "energy_above_hull_meV_per_atom": 97, "magnetic_order": "none"}, "notes_on_the_results": {"notes": ["Every transition is moved up by 0.84 eV, which makes the least direct gap 5.81 eV, as in HSE06. That is also its band gap.", "The transition across r²SCAN's least direct gap, at Γ, is allowed: its Kane energy 2|p|²/m is 3.00 eV, as a mean over polarisations (9.0 along a, 0.00 along b and 0.00 along c). Another strong transition lies only 0.09 eV higher, and isn't counted.", "Some polarisation reaches 1 per μm at 5.81 eV, and at 5.91 eV all of them do, a spread of 0.09 eV. By axis, it is first reached at 5.81 eV along a, 5.90 eV along b and 5.91 eV along c.", "Up to 13 eV, the mean ε₂, smoothed, has peaks of 4.2 at 10.0 eV and 3.7 at 10.8 eV."]}, "run_times": {"this_property": ["HSE06 single point with band energies (8 atoms, 54 k-points, bands at 4 k-points): 7 s on 16 vCPUs (AMD EPYC).", "r²SCAN single point with independent-particle optics, 2 runs (8 atoms, 224 k-points): 7 s (1 k-point for the optics, 20 empty bands) and 2.4 min (26 empty bands) on 4 vCPUs (AMD EPYC).", "Together these used 12 vCPU-minutes."]}}